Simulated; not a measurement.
{"formula": "FeAl2Si2", "space_group": "C2/m", "property": "relaxed structure and formation energy", "method": {"name": "r²SCAN", "program": "dft", "known_error": "On alloys and other crystals with few anions or none in our tests, it missed measured formation enthalpies by 0.05 eV per atom and volumes by 1.5% on average. Its competing phases and elements may have used any of our builds. Put on one zero, their energies agreed within 0.13 meV per atom in nine of ten, but about one magnetic run in fifty ended in another state."}, "notes": ["A learned potential took the relaxation's first steps, and DFT finished it. No distortion of lower symmetry was looked for, except any that an order of spins or orbitals brings, so the crystal may be unstable against one.", "The hull is built from a list of measured and predicted phases of these elements, in the same method. Most of those were relaxed by a learned potential and then loosely by DFT, which in a few left the potential's cell as it was.", "In our tests the cohesive energies of 22 transition metals missed by 0.4 eV per atom on average, and a compound carries its elements' errors in proportion.", "The states at the Fermi level are averaged over about 0.1 eV.", "A label such as Al1 counts that element's sites, in the structure's order.", "The formation energy is relative to ferromagnetic bcc Fe, fcc Al and diamond Si.", "Our list of phases has no other structure of this formula, so none was compared.", "r²SCAN puts the magnetic metals Cr, Fe and Co too low in energy beside many of their compounds, so one that has been made can seem unstable, most of all where that element is among its competing phases. In our tests, the formation energies of CoSb, Co₂P, Zr₂Co, HfCo₂, FeGe, FeSi and Cr₃Si lay about 0.1 to 0.2 eV per atom above measured ones, but those of Pt's alloys with Cr or Fe (CrPt₃, FePt, FePt₃ and Fe₃Pt) lay about as far below."], "caution": "Some of these results are doubtful; see the notes after them.", "structure": {"cell": {"a": 8.459, "b": 3.655, "c": 11.554, "beta": 128.71}, "sites": [["Fe", "4i", 0.1187, 0, 0.3098], ["Al", "4i", 0.4271, 0, 0.8448], ["Al", "4i", 0.4095, 0, 0.3163], ["Si", "4i", 0.1942, 0, 0.9104], ["Si", "4i", 0.1787, 0, 0.5376]], "relaxed_in": "r²SCAN", "before_relaxation": {"source": "a calculated one from the Alexandria database", "space_group": "C2/m", "cell": {"a": 8.654, "b": 3.523, "c": 10.099, "beta": 112.21}, "sites": [["Fe", "4i", 0.1979, 0, 0.3144], ["Al", "4i", 0.3, 0, 0.8644], ["Al", "4i", 0.4803, 0, 0.3128], ["Si", "4i", 0.0313, 0, 0.8963], ["Si", "4i", 0.161, 0, 0.5353]]}}, "values": {"formation_energy_eV_per_atom": -0.131, "energy_above_hull_meV_per_atom": 57, "cohesive_energy_eV_per_atom": 4.37, "band_gap_eV": 0.0, "states_at_fermi_level_per_eV_per_atom": 0.26, "unenhanced_sommerfeld_coefficient_mJ_per_K2_per_mol_of_atoms": 0.61, "density_g_per_cm3": 3.96, "volume_Å3_per_atom": 13.94, "magnetic_order": "none", "dimensions_of_bonding": 3, "is_polar": false, "nearest_neighbours_Å": {"Fe–Si": 2.25, "Fe–Al": 2.41}, "neighbours": {"Fe": "4 Si (1 at 2.25, 1 at 2.35 and 2 at 2.37 Å) and 5 Al (3 at 2.41 and 2 at 2.58 Å)", "Al1": "2 Fe at 2.41 Å, 5 Si at 2.51 to 2.77 Å and 4 Al (2 at 2.88, 1 at 2.93 and 1 at 2.97 Å)", "Al2": "3 Fe (1 at 2.41 and 2 at 2.58 Å), 7 Si at 2.76 to 2.88 Å and 3 Al (2 at 2.88 and 1 at 2.93 Å)", "Si1": "1 Fe at 2.25 Å, 2 Si at 2.46 Å and 6 Al at 2.51 to 2.85 Å", "Si2": "3 Fe (1 at 2.35 and 2 at 2.37 Å), 3 Si (1 at 2.57 and 2 at 2.62 Å) and 6 Al at 2.76 to 2.88 Å"}, "shortest_distances_of_other_pairs_Å": {"Fe–Fe": 3.65}, "lowest_mixture_of_other_formulas": [{"formula": "Fe3Al9Si", "space_group": "P6_3/mmc", "share_of_atoms": 0.578, "formation_energy_eV_per_atom": -0.227, "structure_is_by_analogy": true}, {"formula": "Si", "share_of_atoms": 0.222}, {"formula": "FeSi2", "space_group": "Cmce", "share_of_atoms": 0.2, "formation_energy_eV_per_atom": -0.284, "structure_is_from": "the Materials Project"}], "energy_above_that_mixture_meV_per_atom": 57}, "notes_on_the_results": {"notes": ["The crystal's relaxation moved far from the starting structure.", "No lower state came from starting with parallel or opposed spins.", "Its electrons could fill whole bands, but these overlap the next by at least 1.72 eV."]}, "run_times": {"relaxation_and_ground_state": ["The learned potential PET-OMat, first guess at the structure, which DFT may not use (10 atoms): 15 s on 4 vCPUs (AMD EPYC).", "r²SCAN single point, 25 runs: from 9 s (10 atoms, 400 k-points, light settings) to 2.1 min (20 atoms, 385 k-points) on 4 vCPUs, summing to 21 min.", "r²SCAN single point, 34 runs: from 6 s (10 atoms, 288 k-points, spin-polarised, light settings) to 93 s (20 atoms, 400 k-points, spin-polarised) on 16 vCPUs (AMD EPYC), summing to 8.8 min.", "r²SCAN relaxation, 13 runs: from 10 s (20 atoms, 144 k-points, 4 steps) to 53 s (20 atoms, 128 k-points, spin-polarised, 14 steps) on 16 vCPUs, summing to 5.4 min.", "r²SCAN relaxation (10 atoms, 300 k-points, 4 steps): 60 s on 4 vCPUs (Intel Xeon).", "r²SCAN single point with band energies (10 atoms, 384 k-points, bands at 432 k-points): 64 s on 4 vCPUs (Intel Xeon).", "Together these used 5.3 vCPU-hours."]}}